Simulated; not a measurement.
{"formula": "BaSnO2", "space_group": "P2_1/c", "property": "surface energy and band edges", "of": {"face": "(0 1 0)", "termination": "BaSnO, with O at 0.77 Å beneath it as cut"}, "method": {"name": "r²SCAN on a slab, with HSE06 for the band edges that are marked so", "program": "dft", "known_error": "In our tests on ten faces, ionisation energies were on average 0.4 eV off in HSE06 and 0.8 in r²SCAN, and up to 1.1 and 1.7 too low (MgO), and seven faces' affinities 0.3 and 0.4 eV off on average, and up to 0.9 and 1.2; the surface energy is untested."}, "notes": ["The cut breaks 7.0 Ba–O (2.91 Å) bonds per nm², for the two new faces together.", "The slab is bare and stoichiometric. A learned potential (PET-OMat) chose its cut and starting positions, from which r²SCAN relaxed it, with its middle held. A reconstruction may have been missed.", "The values leave out spin–orbit coupling.", "The remaining notes are on the crystal's structure and ground state.", "The gap in r²SCAN is typically 20 to 30% too narrow, by our tests."], "values": {"surface_energy_J_per_m2": 0.26, "ionisation_energy_eV": 3.57, "electron_affinity_eV": 1.77, "ionisation_energy_hse06_eV": 3.8, "electron_affinity_hse06_eV": 1.59, "gap_at_face_eV": 1.8, "tensile_surface_stress_averaged_over_directions_N_per_m": 0.6, "outer_atoms_move_out_from_slab_middle_A": {"Sn": 0.08, "O": -0.21, "Ba": -0.01}}, "structure": {"cell": {"a": 5.268, "b": 11.015, "c": 5.464, "beta": 92.37}, "sites": [["Ba", "4e", 0.0149, 0.1263, 0.2418], ["Sn", "4e", 0.4893, 0.6285, 0.7556], ["O", "4e", 0.1221, 0.1288, 0.7329], ["O", "4e", 0.448, 0.6979, 0.1063]], "relaxed_in": "r²SCAN", "starting_structure": "a calculated one from the Open Quantum Materials Database", "slab": {"atoms": 32, "thickness_A": 22.0, "surface_cell": {"a": 5.27, "b": 5.46, "gamma": 92.4}}}, "ground_state": {"method": "r²SCAN", "program": "dft", "energy_above_hull_meV_per_atom": 89, "magnetic_order": "none"}, "run_times": {"this_property": ["The learned potential PET-OMat, first guess at the structure, which DFT may not use (16 atoms): 9 s on 4 vCPUs (Intel Xeon).", "The learned potential PET-OMat, screening and relaxations of candidate slabs, 3 runs (at most 128 atoms): from 83 s (1 face) to 6.6 min (13 faces) on 16 vCPUs (AMD EPYC), summing to 9.6 min.", "r²SCAN relaxation in a fixed cell (16 atoms, 12 k-points, cell with vacuum, 5 steps): 7 s on 16 vCPUs (AMD EPYC).", "r²SCAN single point, 2 runs (16 atoms): 10 s (48 k-points) and 30 s (16 k-points, cell with vacuum) on 4 vCPUs.", "r²SCAN relaxation in a fixed cell, 7 runs (cell with vacuum): from 17 s (32 atoms, 12 k-points, 5 steps) to 43 s (48 atoms, 8 k-points, 9 steps) on 16 vCPUs (AMD EPYC), summing to 3.7 min.", "r²SCAN single point, 6 runs (cell with vacuum): from 12 s (32 atoms, 6 k-points) to 28 s (48 atoms, 8 k-points) on 16 vCPUs (AMD EPYC), summing to 2.0 min.", "r²SCAN single point, 7 runs: from 12 s (16 atoms, 9 k-points, cell with vacuum) to 68 s (32 atoms, 8 k-points, cell with vacuum) on 4 vCPUs (AMD EPYC), summing to 4.1 min.", "r²SCAN single point with band energies, 4 runs (cell with vacuum): from 38 s (32 atoms, 16 k-points, bands at 38 k-points) to 51 s (48 atoms, 8 k-points, bands at 18 k-points) on 16 vCPUs (AMD EPYC), summing to 3.0 min.", "r²SCAN single point with band energies, 2 runs (16 atoms, bands at 1 k-point): 12 s (30 k-points) and 12 s (24 k-points) on 4 vCPUs (AMD EPYC).", "HSE06 single point with band energies (16 atoms, 30 k-points, bands at 3 k-points): 25 s on 16 vCPUs (AMD EPYC).", "HSE06 single point, 4 runs (cell with vacuum): from 15 s (16 atoms, 9 k-points) to 71 s (32 atoms, 6 k-points) on 16 vCPUs (AMD EPYC), summing to 3.5 min.", "Together these used 6.3 vCPU-hours.", "These runs were for 4 cuts of its faces together."]}}